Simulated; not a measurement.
{"formula": "RbKZnSn", "space_group": "P2_1/m", "property": "spin–orbit splittings at the band edges", "method": {"name": "r²SCAN with spin–orbit coupling", "program": "dft", "known_error": "In our tests on 11 semiconductors with no atom heavier than tellurium, r²SCAN's split-off energies were typically 5% under the measured ones (in Carrier and Wei, arXiv:cond-mat/0403409), while its gaps are usually too narrow, and its spin splittings have had only one test against measurement (Sakano et al., arXiv:1205.3005)."}, "notes": ["The bands, and so the gap, were made self-consistent with spin–orbit coupling, with no atom moved.", "The crystal has an inversion, which with time reversal keeps every level twofold, so no band's spins are split.", "Coordinates of k are in the reciprocal axes of the conventional cell."], "values": {"r²SCAN_gap_without_the_coupling_eV": 0.52, "r²SCAN_gap_with_the_coupling_eV": 0.52, "valence_top_at": "near k = (0.42, 0, −0.52)", "conduction_bottom_at": "near k = (0.04, 0, 0.04)", "valence_spin_splitting_meV": 0, "valence_spin_splitting_coefficient_α_eV_Å": 0, "conduction_spin_splitting_meV": 0, "conduction_spin_splitting_coefficient_α_eV_Å": 0}, "structure": {"cell": {"a": 6.682, "b": 6.474, "c": 7.239, "beta": 107.27}, "sites": [["Rb", "2e", 0.4608, 0.25, 0.8252], ["K", "2e", 0.8074, 0.25, 0.4991], ["Zn", "2a", 0, 0, 0], ["Sn", "2e", 0.2255, 0.25, 0.2565]], "relaxed_in": "r²SCAN", "starting_structure": "a calculated one from the Open Quantum Materials Database"}, "ground_state": {"method": "r²SCAN", "program": "dft", "energy_above_hull_meV_per_atom": 0, "magnetic_order": "none"}, "notes_on_the_results": {"notes": ["Without the coupling, neither edge is a threefold level that lies clear of the other bands, so no split-off energy is given.", "The remaining notes are on the crystal's structure and ground state.", "At its size, the gap in r²SCAN is typically 20 to 40% too narrow, by our tests, and can be under half the real one."]}, "run_times": {"this_property": ["r²SCAN+SOC single point with band energies (8 atoms, 60 k-points, with a search for the band edges over many further k-points): 11 s on 16 vCPUs (AMD EPYC)."]}}